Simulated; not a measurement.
{"formula": "Cu3TaTeS3", "space_group": "R3m", "property": "refractive index and optical absorption", "method": {"name": "r²SCAN by independent particles, moved to HSE06's gap, without excitons, local fields, phonons or spin–orbit coupling", "program": "dft", "known_error": "In our tests on 54 crystals with direct gaps over 1.2 eV, it missed the refractive index measured below the gap by 3% on average, while Abbe numbers were about a quarter too high, and absorption near the edge was often only half the measured."}, "notes": ["If p, d or f levels of Te form a band edge, spin–orbit coupling mixes them, which can brighten a weak or forbidden transition, though not one that parity forbids.", "The onsets share the error of HSE06's gap. In our tests on nine compounds of Cu with an early transition metal, HSE06 was usually too wide, by 0.3 eV on average, and in two such oxides of Ag it was within 0.25.", "Coordinates of k are in the reciprocal axes of the conventional cell.", "The remaining notes are on the crystal's structure and ground state.", "r²SCAN puts Cu's and Ag's filled d levels too high, so such a compound's gap is typically 0.6 to 1.1 eV too narrow, and can close."], "caution": "Some of these results are doubtful; see the notes after them.", "structure": {"cell": {"a": 8.073, "c": 9.37}, "sites": [["Cu", "9b", 0.1631, 0.8369, 0], ["Ta", "3a", 0, 0, 0.1708], ["Te", "3a", 0, 0, 0.4526], ["S", "9b", 0.1788, 0.8212, 0.7524]], "relaxed_in": "r²SCAN", "starting_structure": "a calculated one, made by putting other elements into a structure from the Materials Project or the Crystallography Open Database and relaxing it with the learned potential PET-OMat"}, "values": {"refractive_index_at_long_wavelengths": 2.61, "electronic_permittivity": 6.8, "refractive_index_at_589_nm": 2.83, "refractive_index_at_589_nm_by_polarisation": {"across c": 2.79, "along c": 2.91}, "birefringence_at_long_wavelengths": 0.084, "birefringence_at_589_nm": 0.118, "abbe_number": null, "onset_of_direct_absorption_at_1_per_μm_eV": 3.07, "onset_above_band_gap_eV": 0.63, "onset_of_direct_absorption_at_10_per_μm_eV": 3.17, "direct_absorption_at_589_nm_per_μm": 0, "efficiency_of_an_ideal_solar_cell_0.5_μm_thick_by_direct_absorption_percent": 2.9}, "ground_state": {"method": "r²SCAN", "program": "dft", "energy_above_hull_meV_per_atom": 0, "magnetic_order": "none"}, "notes_on_the_results": {"notes": ["Every transition is moved up by 0.77 eV, which makes the least direct gap 3.06 eV, as in HSE06. The band gap in HSE06 is 2.43 eV, and without phonons nothing is absorbed between the two.", "The transition across r²SCAN's least direct gap, at the zone-boundary point k = (0.5, 0, 0.5), is weak: its Kane energy 2|p|²/m is 0.06 eV, as a mean over polarisations (0.08 across c and 0.00 along c). The first transition at that point whose mean Kane energy is 1 eV or more lies 0.72 eV higher.", "The polarisations' onsets lie close together: their spread, from where one reaches 1 per μm to where all do, is 0.02 eV.", "Up to 10 eV, the mean ε₂, smoothed, has 5 peaks, of which the lowest in energy and the most prominent are 9.3 at 3.7 eV, 11 at 4.5 eV, 7.3 at 7.3 eV and 7.2 at 8.1 eV.", "The mean index rises by 0.2192 from 656 to 486 nm, for an Abbe number of 8.4, which doesn't count, since with phonons the crystal would absorb some of that light across its indirect gap.", "Sunlight (AM1.5G) offers 7.0 mA/cm² above the band gap of 2.43 eV, of which a film 500 nm thick on a mirror, with no reflection at its front, absorbs 1.5 by direct transitions. With only the radiative loss of a perfect absorber with that gap, a film's efficiency would be 2.9%. With so indirect a gap a real film also absorbs with a phonon's help, as silicon does, and could be far more efficient.", "Spin–orbit coupling, which is left out, narrows the least direct gap by 0.12 eV, and may move the onsets by as much."]}, "run_times": {"this_property": ["HSE06 single point with band energies (8 atoms, 54 k-points, bands at 3 k-points): 30 s on 16 vCPUs (AMD EPYC).", "r²SCAN single point with independent-particle optics, 2 runs (8 atoms, 108 k-points): 14 s (1 k-point for the optics, 19 empty bands) and 6.4 min (39 empty bands) on 4 vCPUs (AMD EPYC).", "Together these used 35 vCPU-minutes."]}}